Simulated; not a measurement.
{"formula": "CuO", "space_group": "I4/m", "property": "phonon spectrum", "method": {"name": "harmonic phonons by finite displacements in r²SCAN", "program": "The DFT code for the forces and phonopy 4.13 for the interpolation, with our own scripts for the force constants and sums", "known_error": "In our tests of r²SCAN on magnetic insulators, mostly with a U, the highest optical frequency at Γ, without any longitudinal shift, was typically 1% from the measured one and at worst 35% (17 crystals), and the entropy, which lacks the spins' part, up to 22% too low (4)."}, "notes": ["The force constants are from frozen waves at 8 distinct wavevectors, on a superlattice that is at least 7 Å across.", "Its magnetic state has less symmetry than its space group, as has any distortion that comes with it, which can split modes, and where it makes two kinds of one named point, the softer is listed.", "The LO–TO splitting is from Born charges and ε∞ found by perturbation theory with PBEsol+U, on the crystal as relaxed in PBEsol+U, with a U of 7 eV on Cu, so the longitudinal modes and the highest frequency are less sure than the rest.", "The optical frequencies at Γ are without the shift of the longitudinal modes.", "On a superlattice under 10 Å across the displacements may be off by 5% or more, since it has few of the long waves on which they rest.", "The sums over the modes are given whether or not the crystal survives to each temperature, and leave out anharmonicity, thermal expansion and the spins' part.", "An instability between the calculated wavevectors could be missed, as could a weak one to a uniform strain.", "The Debye temperature is that of a Debye spectrum with the same mean frequency, and can lie far from the usual one, which rests on the sound waves.", "The dispersion's lines are in the reciprocal axes of the conventional cell, and run from Γ up to the wave that doubles the primitive cell. A point with * is interpolated, which is least sure for the lowest branches, and can make a real mode imaginary. At ζ = 0 the longitudinal modes have their shift for that direction. On a superlattice under 10 Å across, a low mode with * can be off by half or more, as one was in our test of HfVGe. The moments make some equivalent directions unlike. Each line is only one of those, and its indices don't say which.", "Wavevectors q are in the reciprocal axes of the conventional cell. After ≡ comes the shortest equivalent one.", "The remaining notes are on the crystal's structure and ground state.", "r²SCAN binds monovalent Cu in oxides too weakly against divalent Cu and the metal, by about 0.1 eV for each Cu atom in our test against measurement. So it makes Cu₂O unstable against CuO and Cu, though the real one is stable.", "r²SCAN can choose the wrong magnetic order, or give one to a crystal that really has none."], "caution": "The crystal's structure or ground state is in some doubt; see the notes after the results.", "structure": {"cell": {"a": 6.839, "c": 3.862}, "sites": [["Cu", "8h", 0.0994, 0.2873, 0], ["O", "8h", 0.1755, 0.6402, 0]], "relaxed_in": "r²SCAN", "starting_structure": "a calculated one from the Alexandria database"}, "values": {"has_imaginary_modes": false, "highest_frequency_cm-1": 592, "optical_frequencies_at_gamma_cm-1": [116, 147, 173, 186, 187, 207, 208, 220, 232, 378, 417, 421, 437, 460, 461, 469, 514, 517, 518, 571, 572], "highest_longitudinal_frequency_at_gamma_cm-1": 585, "frequencies_at_zone_boundary_cm-1": {"q = (0, 0, 1) ≡ (1, 0, 0)": [59, 99, 118, 118, 137, 138, 152, 175, 183, 217, 219, 240, 407, 407, 411, 451, 477, 479, 480, 496, 514, 517, 550, 592], "q = (1/2, 1/2, 0)": [63, 94, 108, 119, 128, 133, 152, 152, 208, 220, 230, 249, 367, 407, 414, 432, 477, 485, 504, 513, 513, 516, 573, 575], "q = (1/2, 0, 1/2)": [111, 123, 124, 138, 147, 165, 169, 184, 268, 281, 283, 288, 348, 356, 358, 377, 434, 443, 458, 465, 521, 528, 538, 545]}, "dispersion_cm-1": {"(ζ, 0, 0)": {"ζ = 0": [0, 0, 0, 116, 147, 173, 186, 191, 207, 208, 220, 232, 378, 418, 425, 437, 460, 469, 511, 516, 518, 535, 571, 572], "ζ = 1/4*": [25, 38, 55, 118, 143, 162, 173, 184, 205, 215, 224, 237, 375, 411, 425, 445, 459, 471, 510, 514, 516, 533, 569, 575], "ζ = 1/2*": [50, 74, 98, 125, 130, 142, 156, 178, 196, 220, 227, 241, 374, 406, 427, 443, 468, 474, 499, 513, 515, 523, 562, 583], "ζ = 3/4*": [64, 97, 104, 124, 133, 139, 150, 176, 183, 219, 227, 238, 385, 410, 420, 448, 475, 477, 485, 507, 514, 516, 554, 589], "ζ = 1": [59, 99, 118, 118, 137, 138, 152, 175, 183, 217, 219, 240, 407, 407, 411, 451, 477, 479, 480, 496, 514, 517, 550, 592]}, "(ζ, ζ, 0)": {"ζ = 0": [0, 0, 0, 116, 147, 173, 187, 190, 207, 208, 220, 232, 378, 417, 426, 437, 461, 469, 512, 517, 518, 534, 571, 572], "ζ = 1/8*": [19, 27, 38, 117, 145, 166, 180, 185, 208, 211, 224, 234, 376, 416, 422, 441, 455, 476, 511, 516, 516, 533, 571, 572], "ζ = 1/4*": [38, 53, 74, 119, 142, 152, 166, 174, 208, 216, 228, 241, 372, 412, 420, 436, 461, 482, 509, 513, 515, 527, 572, 573], "ζ = 3/8*": [55, 78, 102, 119, 132, 139, 154, 161, 208, 219, 230, 246, 368, 409, 416, 432, 472, 484, 506, 512, 514, 520, 572, 574], "ζ = 1/2": [63, 94, 108, 119, 128, 133, 152, 152, 208, 220, 230, 249, 367, 407, 414, 432, 477, 485, 504, 513, 513, 516, 573, 575]}, "(0, 0, ζ)": {"ζ = 0": [0, 0, 0, 116, 147, 173, 186, 187, 207, 208, 220, 232, 378, 417, 421, 437, 460, 461, 469, 516, 518, 571, 572, 585], "ζ = 1/4*": [65, 66, 118, 137, 166, 168, 171, 189, 207, 239, 252, 254, 381, 390, 395, 403, 442, 454, 455, 503, 538, 549, 553, 558], "ζ = 1/2*": [120, 120, 133, 139, 141, 167, 167, 180, 271, 278, 278, 290, 349, 354, 356, 397, 425, 452, 452, 478, 513, 526, 527, 552], "ζ = 3/4*": [78, 128, 133, 133, 145, 148, 169, 169, 223, 224, 246, 263, 371, 374, 387, 431, 440, 466, 467, 473, 527, 529, 558, 570], "ζ = 1": [59, 99, 118, 118, 137, 138, 152, 175, 183, 217, 219, 240, 407, 407, 411, 451, 477, 479, 480, 496, 514, 517, 550, 592]}}, "density_of_states": {"bin_width_cm-1": 40, "percent_of_modes": [0, 3, 7, 14, 8, 8, 7, 2, 3, 8, 7, 12, 5, 11, 4]}, "mean_frequency_cm-1": 318, "mean_frequency_by_element_cm-1": {"Cu": 209, "O": 428}, "debye_temperature_of_the_mean_frequency_K": 611, "widest_gap_cm-1": 54, "branch_groups": [{"branches": 12, "range_cm-1": [0, 290], "kinetic_energy_percent": {"Cu": 87, "O": 13}}, {"branches": 12, "range_cm-1": [344, 592], "kinetic_energy_percent": {"O": 87, "Cu": 13}}], "zero_point_energy_meV_per_atom": 59.2, "vibrational_free_energy_meV_per_atom": {"50 K": 59, "100 K": 57, "200 K": 47, "298 K": 30, "600 K": -63, "1000 K": -242}, "vibrational_entropy_J_per_K_mol_atoms": {"50 K": 1.3, "100 K": 5.3, "200 K": 13.8, "298 K": 21.1, "600 K": 36.5, "1000 K": 48.8}, "isochoric_heat_capacity_J_per_K_mol_atoms": {"50 K": 3.2, "100 K": 8.6, "200 K": 16.2, "298 K": 20.0, "600 K": 23.5, "1000 K": 24.4}, "isochoric_specific_heat_at_298_K_J_per_g_K": 0.504, "mean_on_site_force_constant_N_per_m": {"Cu": 213, "O": 186}, "rms_displacement_along_one_axis_at_298_K_Å": {"Cu": 0.081, "O": 0.085}, "rms_displacement_along_one_axis_at_0_K_Å": {"Cu": 0.041, "O": 0.055}, "rms_displacement_by_axis_at_298_K_Å": {"Cu": {"c": 0.064, "perpendicular to c": 0.088}, "O": {"c": 0.069, "perpendicular to c": 0.093}}}, "measured": ["Measured on CuO (C2/c): Debye temperature 390 K (calorimetric, low-temperature heat capacity).", "Measured on CuO (C2/c): heat capacity 20.9 J/(K·mol of atoms) (273 K).", "Measured on CuO (C2/c): heat capacity 42.2 J/(mol K) (298 K, printed as molar C_V).", "Measured on CuO (C2/c): heat capacity 44.4 J/(mol K) (298 K).", "Measured on CuO (monoclinic (tenorite), C2/c): highest zone-centre phonon 625 cm⁻¹ (powder, 300 K, Raman spectroscopy).", "Measured on CuO (monoclinic tenorite, C2/c): highest zone-centre phonon 633.5 cm⁻¹ (powder, in situ Raman).", "Measured on CuO (C2/c): standard entropy 42.63 J/(mol K).", "Measured on CuO (tenorite, C2/c): standard entropy 21.5 J/(K·mol of atoms) (298 K).", "Measured on CuO (phase not stated): standard entropy 42.6 J/(mol K) (from free-energy function at 298.15 K)."], "ground_state": {"method": "r²SCAN", "program": "dft", "energy_above_hull_meV_per_atom": 86, "magnetic_order": "antiferromagnetic"}, "notes_on_the_results": {"notes": ["The zone's boundary is listed only where a wave doubles the cell. The softest mode there has 77% of its kinetic energy on Cu and 23% on O, and moves the atoms mostly perpendicular to c.", "The forces are those of its calculated antiferromagnetic order at 0 K.", "The remaining notes are on the crystal's structure and ground state.", "The crystal lies 86 meV per atom above another structure of this formula, one from the Materials Project in space group C2/c. That structure was calculated in its measured magnetic order, which our search of orders doesn't reach.", "A non-collinear magnetic order, of which none was calculated, is likely to be lower.", "In its magnetic order, a distortion strains the crystal by up to 0.3% and shifts atoms by up to 0.02 Å, which is averaged out in the structure that is given.", "Without a U, the gap in r²SCAN of a compound with moments on an open d shell can be several times too narrow."]}, "run_times": {"this_property": ["r²SCAN single point, 109 runs (spin-polarised): from 25 s (16 atoms, 384 k-points) to 4.3 min (32 atoms, 192 k-points) on 16 vCPUs, summing to 3.5 h.", "PBEsol+U single point, 4 runs (16 atoms, spin-polarised): from 10 s to 30 s (both of those: 36 k-points, light settings) on 4 vCPUs (Intel Xeon), summing to 80 s.", "PBEsol+U single point (16 atoms, 245 k-points, spin-polarised): 41 s on 16 vCPUs (Intel Xeon).", "PBEsol+U search for the lowest filling of the orbitals, 2 runs (16 atoms, 18 k-points, spin-polarised, light settings): 13 to 16 s each on 4 vCPUs (Intel Xeon).", "PBEsol+U relaxation (16 atoms, 60 k-points, spin-polarised, 6 steps): 23 s on 16 vCPUs (Intel Xeon).", "PBEsol+U single point with band energies, 3 runs (16 atoms, 245 k-points, spin-polarised): from 46 s (bands at 30 k-points) to 74 s (bands at 372 k-points) on 16 vCPUs (Intel Xeon), summing to 2.8 min.", "PBEsol+U DFPT permittivity and Born charges with their ground state (16 atoms, 144 k-points, further k-points of its own for the field's response, spin-polarised): 3.5 min on 16 vCPUs (Intel Xeon).", "phonopy, phonon spectrum and thermal properties from given force constants (8 atoms): 5 s on 4 vCPUs (Intel Xeon).", "phonopy, phonon density of states from given force constants (8 atoms): 3 s on 4 vCPUs (Intel Xeon).", "phonopy, phonon dispersion from given force constants (8 atoms): 1 s on 4 vCPUs (Intel Xeon).", "Together these used 58 vCPU-hours."]}}